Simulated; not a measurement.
{"formula": "La3Fe2Ga9", "space_group": "Immm", "property": "orbital make-up of the electronic states", "method": {"name": "r²SCAN, with Löwdin's projections of the states", "program": "our DFT code", "known_error": "In our tests on 61 crystals, our DFT code and VASP agreed within 0.05 eV on a centre and 1 point on a share nine times in ten, but another choice of orbitals often changes a share by 10 to 60% of itself, and typically moves a centre by 0.1 eV, or by 0.3 for an early metal's d and 0.7 for a metal's p."}, "notes": ["Our DFT code projects the states on free atoms' orbitals, made orthogonal by Löwdin's method, and our own script averages over energy, so counts and shares are approximate.", "A shell's centre is the mean energy of the middle 80% of its filled states, over all its element's atoms, and its marks are the means around their 10% and 90% points. Its count includes its share of the bonds, so a formally empty shell has one too.", "Energies are from the Fermi level, and states are counted down to −12 eV, or −17 for La 5d, Ga 4s and Ga 4p. A shell may have gaps between its marks, so its centre is a mean and needn't be a level. Weight in a distant band can pull a mark far out, and the centre too.", "Densities of states are of both spins, and are converged to about 5%, except beside narrow peaks and in dips. Those at the Fermi level are averaged over about 0.1 eV, so beside a steep edge they take in its tail.", "The rest of the states lies in shells that aren't named, such as most elements' outer s, or in no orbital, as between the atoms. Most metals' empty p shells aren't projected on, so their neighbours' counts and shares take in part of that weight.", "The d shell of La is wide enough to take in part of the neighbours' states, so its weight in the filled states and at the Fermi level can be too high.", "The f shell of La is empty in the free atom, so its count is mixed in from other states, and its weight in the filled states and at the Fermi level depends much on the projection.", "The remaining notes are on the crystal's structure and ground state.", "r²SCAN puts the magnetic metals Cr, Fe and Co too low in energy beside many of their compounds, so one that has been made can seem unstable, most of all where that element is among its competing phases.", "r²SCAN can give a metal moments that are too large, or that the real one lacks, and can choose the wrong order."], "structure": {"cell": {"a": 4.341, "b": 9.881, "c": 12.767}, "sites": [["La", "2a", 0, 0, 0], ["La", "4i", 0, 0, 0.3109], ["Fe", "4h", 0, 0.2113, 0.5], ["Ga", "2d", 0.5, 0, 0.5], ["Ga", "8l", 0, 0.2808, 0.1271], ["Ga", "8l", 0, 0.3605, 0.3412]], "relaxed_in": "r²SCAN", "starting_structure": "a guess, made by putting other elements into a known structure and scaling its cell"}, "values": {"filled_shells": {"La 5d": {"electrons_per_atom": 2.3, "centre_eV": -2.44, "lower_mark_eV": -7.2, "upper_mark_eV": -0.4}, "La 4f": {"electrons_per_atom": 0.2, "centre_eV": -1.67, "lower_mark_eV": -4.9, "upper_mark_eV": -0.3}, "Fe 3d": {"electrons_per_atom": 6.7, "centre_eV": -2.44, "lower_mark_eV": -3.9, "upper_mark_eV": -0.6}, "Ga 4s": {"electrons_per_atom": 1.0, "centre_eV": -6.58, "lower_mark_eV": -9.1, "upper_mark_eV": -2.6}, "Ga 4p": {"electrons_per_atom": 2.1, "centre_eV": -3.07, "lower_mark_eV": -7.6, "upper_mark_eV": -0.8}}, "states_at_the_fermi_level_per_eV_per_atom": 0.41, "mean_states_per_eV_per_atom_in_ranges_from_the_fermi_level": {"−1.5 to 0 eV": 0.62, "−0.3 to 0 eV": 0.35, "0 to 0.3 eV": 0.42, "0 to 1.5 eV": 0.49}, "shares_at_the_fermi_level_percent": {"La 5d": 32, "Ga 4p": 31, "Fe 3d": 23, "Ga 4s": 5, "La 4f": 4, "the rest": 5}, "states_at_the_fermi_level_per_eV_per_atom_of_its_element": {"La 5d": 0.62, "La 4f": 0.077, "Fe 3d": 0.68, "Ga 4s": 0.034, "Ga 4p": 0.2}}, "ground_state": {"method": "r²SCAN", "program": "our DFT code", "energy_above_hull_meV_per_atom": 111, "magnetic_order": "antiferromagnetic"}, "notes_on_the_results": {"notes": ["Within 1.5 eV of the Fermi level the density of states, per eV and atom and averaged over about 0.1 eV, is highest (0.81) at −0.75 eV. Within 1.5 eV of the Fermi level it is lowest (0.31) at −0.15 eV."]}, "run_times": {"this_property": ["Our DFT code, r²SCAN single point with density of states (28 atoms, 5×5×5 k-mesh, 9×9×9 k-mesh for the density of states, spin-polarised): 4.9 min on 16 vCPUs (AMD EPYC)."]}}